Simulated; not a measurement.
{"formula": "Ba17Sr12", "space_group": "R3m", "property": "relaxed structure and formation energy", "method": {"name": "r²SCAN", "program": "dft", "known_error": "On alloys and other crystals with few anions or none in our tests, it missed measured formation enthalpies by 0.05 eV per atom and volumes by 1.5% on average. Its competing phases and elements may have used any of our builds. Put on one zero, their energies agreed within 0.13 meV per atom in nine of ten, but about one magnetic run in fifty ended in another state."}, "notes": ["A learned potential took the relaxation's first steps, and DFT finished it. No distortion of lower symmetry was looked for, except any that an order of spins or orbitals brings, so the crystal may be unstable against one.", "The hull is built from a list of measured and predicted phases of these elements, in the same method. Most of those were relaxed by a learned potential and then loosely by DFT, which in a few left the potential's cell as it was.", "The states at the Fermi level are averaged over about 0.1 eV.", "A label such as Ba1 counts that element's sites, in the structure's order.", "The formation energy is relative to bcc Ba and fcc Sr (ferromagnetic in r²SCAN, unlike the real metal; the moments lower that metal by about 8 meV per Sr atom).", "Our list of phases has no other structure of this formula, so none was compared."], "caution": "Some of these results are doubtful; see the notes after them.", "structure": {"cell": {"a": 22.142, "c": 13.279}, "sites": [["Ba", "3a", 0, 0, 0], ["Ba", "3a", 0, 0, 0.3422], ["Ba", "9b", 0.0992, 0.9008, 0.4898], ["Ba", "9b", 0.1211, 0.8789, 0.875], ["Ba", "9b", 0.1975, 0.8025, 0.1142], ["Ba", "18c", 0.0479, 0.361, 0.3625], ["Sr", "9b", 0.2042, 0.7958, 0.6045], ["Sr", "9b", 0.2708, 0.7292, 0.3698], ["Sr", "18c", 0.0016, 0.187, 0.1796]], "relaxed_in": "r²SCAN", "before_relaxation": {"source": "a calculated one from the Alexandria database", "space_group": "I-43m", "cell": {"a": 15.236}, "sites": [["Ba", "2a", 0, 0, 0], ["Ba", "8c", 0.1782, 0.1782, 0.1782], ["Ba", "24g", 0.1384, 0.1384, 0.4529], ["Sr", "24g", 0.0935, 0.0935, 0.719]]}}, "values": {"formation_energy_eV_per_atom": 0.015, "energy_above_hull_meV_per_atom": 31, "cohesive_energy_eV_per_atom": 1.92, "band_gap_eV": 0.0, "states_at_fermi_level_per_eV_per_atom": 0.94, "unenhanced_sommerfeld_coefficient_mJ_per_K2_per_mol_of_atoms": 2.22, "density_g_per_cm3": 2.99, "volume_Å3_per_atom": 64.81, "magnetic_order": "ferromagnetic", "kind_of_order_is_decided_in_this_method": true, "net_moment_μB_per_formula_unit": 1.88, "dimensions_of_bonding": 3, "is_polar": true, "nearest_neighbours_Å": {"Sr–Sr": 4.03, "Ba–Sr": 4.22, "Ba–Ba": 4.28}, "neighbours": {"Ba1": "4 Ba (1 at 4.54 and 3 at 4.93 Å) and 9 Sr (3 at 4.61 and 6 at 4.76 Å)", "Ba2": "4 Ba (3 at 4.28 and 1 at 4.54 Å) and 6 Sr at 4.65 Å", "Ba3": "8 Ba at 4.28 to 5.18 Å and 5 Sr (1 at 4.31, 2 at 4.37 and 2 at 4.60 Å)", "Ba4": "5 Ba (3 at 4.32 to 4.40 and 2 at 4.93 to 5.18 Å) and 9 Sr at 4.63 to 5.05 Å", "Ba5": "7 Ba at 4.32 to 4.73 Å and 5 Sr (1 at 4.41, 2 at 4.45 and 2 at 4.56 Å)", "Ba6": "5 Sr at 4.22 to 4.54 Å and 7 Ba at 4.40 to 4.83 Å", "Sr1": "3 Sr (1 at 4.03 and 2 at 4.08 Å) and 9 Ba at 4.31 to 5.02 Å [distorted icosahedron]", "Sr2 and Sr3": "3 Sr at 4.03 to 4.18 Å and 8 Ba at 4.22 to 4.76 Å"}, "lowest_mixture_of_other_formulas": [{"formula": "Ba13Sr2", "space_group": "P-1", "share_of_atoms": 0.654, "formation_energy_eV_per_atom": -0.022, "structure_is_from": "Alexandria"}, {"formula": "BaSr17", "space_group": "C2/m", "share_of_atoms": 0.346, "formation_energy_eV_per_atom": -0.006, "structure_is_by_analogy": true}], "energy_above_that_mixture_meV_per_atom": 31}, "notes_on_the_results": {"notes": ["The crystal's relaxation began in space group I-43m with 29 atoms in the primitive cell, and didn't keep that symmetry.", "DFT often gives a metal weak moments that the real one lacks, so this one's may not be real."]}, "run_times": {"relaxation_and_ground_state": ["The learned potential PET-MAD, first guess at the structure, which DFT may not use (29 atoms): 13 s on 4 vCPUs (Intel Xeon).", "r²SCAN single point (29 atoms, 2×2×2 k-mesh, spin-polarised): 5.7 min on 4 vCPUs (Intel Xeon).", "r²SCAN single point, 7 runs (light settings): from 20 s (29 atoms, 3×3×3 k-mesh) to 5.6 min (29 atoms, 3×3×3 k-mesh, spin-polarised) on 16 vCPUs (Intel Xeon), summing to 16 min.", "r²SCAN relaxation, 6 runs (spin-polarised): from 3.6 min to 13 min (both of those: 29 atoms, 3×3×3 k-mesh, 6 steps) on 16 vCPUs (Intel Xeon), summing to 50 min.", "r²SCAN single point with band energies (29 atoms, 4×4×4 k-mesh, bands at 37 k-points, spin-polarised): 9.7 min on 16 vCPUs (Intel Xeon).", "Together these used 21 vCPU-hours."]}}